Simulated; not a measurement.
{"formula": "Ag5SbS4", "space_group": "Cmc2_1", "property": "the gap's shift by zero-point motion and by warming, and its slope", "method": {"name": "the gap with temperature, starting from the crystal as relaxed in r²SCAN", "program": "VASP 6.6.1; our DFT code; the learned potential PET-OMAD; the learned potential PET-MAD", "settings": {"functional": "r2SCAN"}, "run_in": "r²SCAN", "in_general": "Second-order perturbation theory (Allen, Heine and Cardona, non-adiabatic) shifts the ground state's band edges by PBEsol's or r²SCAN's harmonic phonons, corrected for long polar waves. Thermal expansion comes from a learned potential, which relaxes the crystal itself, and its effect from the ground state's method. Anharmonicity, spin–orbit coupling and excitons are omitted. PBE's zero-point shifts mostly lie within 25% of measured ones (Miglio and others, 2020), and slopes are usually too gentle. A run that names no functional takes r²SCAN where the tool allows that for the crystal, and otherwise PBEsol. In our tests on 15 crystals, r²SCAN's zero-point shifts were 40% over measured ones at the median. PBEsol's shifts are ABINIT's or Quantum ESPRESSO 7.5's, with our own pseudopotentials. r²SCAN's are VASP's, from displaced supercells. Our scripts join the sums and work out α, the expansion, supercells' force constants and, outside ABINIT, the longest waves."}, "caution": "Some of these results are doubtful; see the notes after them.", "values": {"zero-point_shift_of_the_gap_with_r²SCAN's_phonons_in_meV": null, "shift_of_the_gap_at_300_K_from_the_static_crystal's_with_r²SCAN's_phonons_in_meV": null, "change_of_the_gap_with_temperature_near_300_K_with_r²SCAN's_phonons_in_meV/K": null, "change_of_the_gap_with_temperature_near_300_K_at_a_fixed_lattice_with_r²SCAN's_phonons_in_meV/K": null, "zero-point_shift_of_the_gap_at_a_fixed_lattice_with_r²SCAN's_phonons_in_meV": null, "shift_of_the_gap_at_300_K_at_a_fixed_lattice_with_r²SCAN's_phonons_in_meV": null, "band_gap_at_300_K_with_r²SCAN's_phonons_in_eV": null, "Fröhlich_coupling_α_of_the_more_strongly_coupled_carrier_with_r²SCAN's_phonons": null}, "structure": {"cell": {"a": 7.79, "b": 12.387, "c": 8.811}, "sites": [["Ag", "4a", 0, 0.1426, 0], ["Ag", "8b", 0.1927, 0.0592, 0.3485], ["Ag", "8b", 0.1845, 0.3776, 0.161], ["Sb", "4a", 0, 0.3267, 0.5645], ["S", "4a", 0, 0.0254, 0.6522], ["S", "4a", 0, 0.4843, 0.9713], ["S", "8b", 0.2318, 0.2659, 0.3974]], "relaxed_in": "r²SCAN", "starting_structure": "a measured one from the Crystallography Open Database"}, "notes_on_the_results": {"notes": ["The gap with temperature, by the non-adiabatic theory of Allen, Heine and Cardona in VASP, with r²SCAN's electrons and harmonic phonons in the ground state's own cell: not settled. In r²SCAN a phonon branch is imaginary or nearly so between the wave vectors that were calculated. Either the crystal is close to a distortion or the interpolation fails, and harmonic averages can't be trusted. With harmonic phonons, Ag would move by over 0.25 Å along each axis at 300 K, which is too far for this theory. What was calculated follows, but may be far off, and counts as no value. Between the ground state's band edges this calculation has a gap of 1.00 eV.", "At a fixed lattice, zero-point motion moves the valence edge (at Γ) by +36 meV and the conduction edge (at Γ) by −28, and so the gap by −64. At 300 K these are −80, +60 and +140 meV.", "For comparison, the long-range field of polar phonons alone would bind a hole by 36 meV (α = 2.5, with ⟨√m⟩² = 1.7 electron masses), and an electron by 14 meV (α = 0.99, with ⟨√m⟩² = 0.25 electron masses). That is Fröhlich's αħω, with ε∞ = 8.7, ε₀ = 17.4 and a mean polar phonon of 14 meV. The Born charges and ε∞ are by perturbation theory in our DFT code, with r²SCAN.", "The phonons' mean energy is 17 meV. The atoms' root mean square displacements along one axis at 0 and 300 K are, in pm: S 5.8 and 15.9; Ag 6.3 and 29.5; Sb 4.4 and 14.2.", "The crystal distorts, or has imaginary modes at rest or under a slight strain, in the learned potential PET-OMAD, which relaxes the structure in place of DFT. The thermal expansion is left out, since in the learned potential PET-MAD, which relaxes the structure in place of DFT, some modes change so steeply with strain that the approximation fails by 300 K, as it does near a soft mode or in a very anharmonic crystal. Taken at face value it gives a mean linear coefficient of −36.6 × 10⁻⁶/K.", "Without the expansion there are no totals. At a fixed lattice, the gap changes by +0.612 meV/K near 300 K. None of these shifts is settled.", "The phonons were calculated in one supercell, of 80 atoms and with one wave vector for its electrons, and interpolated to a mesh of 10×10×8, with a correction for longer polar waves. Halving that mesh moves the shifts at 0 and 300 K by 23 and 5 meV, and the slope by 0.08 meV/K. Another valley lies close to the valence edge, and may shift differently. The sum's broadening, of 20 meV, makes the polar phonons' part of the slope a tenth or two too steep. The interpolation has the atoms' dipoles but not their quadrupoles, which overstates the piezoelectric coupling to sound, and can steepen the gap's fall by a few hundredths of a meV/K. Some phonons come out imaginary or next to zero from the interpolation, and the imaginary ones are left out. Ag moves so far that anharmonicity, which is left out, probably matters at 300 K. Spin–orbit coupling is left out, which with Sb can change an edge and its shift.", "A second run, in a wider supercell, could outlast the 20 hours that a run is given here."]}, "run_times": {"this_calculation": ["Our DFT code, r²SCAN single point (20 atoms, 60 k-points): 31 s on 4 vCPUs (AMD EPYC).", "Our DFT code, r²SCAN DFPT permittivity and Born charges with their ground state (20 atoms, 60 k-points, further k-points of its own for the field's response): 3.0 min on 16 vCPUs (AMD EPYC).", "The learned potential PET-OMAD, relaxation, and quasi-harmonic phonons in supercells (20-atom unit cell): 3.8 min on 4 vCPUs (Intel Xeon).", "The learned potential PET-MAD, relaxation, and quasi-harmonic phonons in supercells (20-atom unit cell): 4.2 min on 4 vCPUs (Intel Xeon).", "Our DFT code, r²SCAN single point with band energies, 2 runs (20 atoms, 36 k-points, bands at 7 k-points): 22 to 23 s each on 4 vCPUs (AMD EPYC)."]}}